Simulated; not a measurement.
{"formula": "SnSbTeSe2", "space_group": "P2_1/m", "property": "optical response and colour of a metal", "method": {"name": "r²SCAN+rVV10", "program": "dft", "known_error": "In our tests on 21 metals, its reflectance near 633 nm missed the measured one by 4 percentage points in the median, but by 19 to 28 in copper, TiN and AuAl₂, and in an earlier test by 38 in VN."}, "notes": ["The spectrum is that of independent particles, without local fields or spin–orbit coupling. The free electrons' damping isn't calculated, but taken as 0.1 eV. The transitions between bands are smeared by 0.1 eV, and their lifetimes, which would smooth peaks and dips, are left out.", "A reflectance is a flat surface's at normal incidence, and the colour is that of its mirror reflection in daylight. They and ε are means over polarisations. The film is free-standing and has that mean ε, and the sunlight is AM1.5G. The sphere is far smaller than the wavelength, and a value for a range is a mean over photon energy.", "The lowest plasmon is taken as the first energy at which ε₁ rises through zero with an ε₂ under 2, or under 5 if that zero is sharp. The strongest peak of energy loss can lie far higher. Over 8 eV ε₁ often grazes zero, so the plasmon can be many eV wide, and another zero could have counted. Its energy hasn't been tested against measurement."], "values": {"unscreened_plasma_energy_of_free_electrons_eV": 2.27, "least_unscreened_plasma_energy_over_polarisations_eV": 1.52, "polarisation_of_plasmon_and_onset": "in the direction in which the crystal conducts best", "lowest_plasmon_eV": 16.2, "interband_onset_eV": null, "reflectance_percent": {"450 nm": 50, "550 nm": 45, "633 nm": 43, "650 nm": 43}, "permittivity_at_633_nm": {"ε1": 17, "ε2": 12}, "interband_ε2": {"0.5 eV": 20, "0.75 eV": 11, "1 eV": 9.7, "1.25 eV": 7.3, "1.5 eV": 5.0, "2 eV": 13, "3 eV": 25, "5 eV": 6.7}, "colour_CIELAB": {"L*": 73, "a*": 1, "b*": -5, "C*": 5}, "sunlight_absorbed_by_an_opaque_piece_percent": 57, "daylight_through_a_10_nm_film_percent": 26, "width_of_hyperbolic_range_eV": 0.05, "absorption_of_a_small_sphere_in_water_um2_per_um3": {"400 to 700 nm": 7.2, "700 to 1350 nm": 3.3}, "mean_interband_ε2_from_800_to_2500_nm": 9.9}, "structure": {"cell": {"a": 7.103, "b": 3.989, "c": 11.396, "beta": 107.88}, "sites": [["Sn", "2e", 0.1341, 0.25, 0.1413], ["Sb", "2e", 0.2548, 0.25, 0.4929], ["Te", "2e", 0.0113, 0.25, 0.6845], ["Se", "2e", 0.506, 0.25, 0.352], ["Se", "2e", 0.7508, 0.25, 0.9853]], "relaxed_in": "r²SCAN+rVV10", "starting_structure": "a calculated one from the Alexandria database"}, "ground_state": {"method": "r²SCAN+rVV10", "program": "dft", "energy_above_hull_meV_per_atom": 74, "magnetic_order": "none"}, "notes_on_the_results": {"notes": ["The free electrons' plasma energy is 2.27 eV (2.9 along b, 2.2 nearly perpendicular to the bc plane and 1.5 at 7° from c). The plasmon is given for light polarised in the direction in which the crystal conducts best. That polarisation's ε₁ first rises through zero at 0.79 eV, but with an ε₂ of 7.0 that is too damped to count as a plasmon. The lowest zero that is sharp, or has little loss, is the plasmon at 16.20 eV.", "Up to 8 eV, the mean ε₂ of the transitions between bands has local peaks of 20 at 0.5 eV and 25 at 3.0 eV. For light polarised in the direction in which the crystal conducts best, the ε₂ of the transitions between bands is already over 1 at 0.3 eV, the lowest energy that is looked at, so no onset is given. A clear window, in which it stays under 1 just above the plasmon, is looked for only where the plasmon lies under 5 eV.", "At 633 nm, depending on the polarisation, the reflectance runs from 41 to 45%, a contrast of 5 points by the unrounded values.", "Between 0.5 and 5 eV, a small sphere of it in water absorbs with its most prominent peak at 0.77 eV, where its cross-section for each volume is 7.3 μm² per μm³ and ε is −0.62 + 6.7i for the polarisation that absorbs most. By 5 eV that cross-section has risen further, to 74. The sphere's plasmon needs ε₁ near −3.5 and a small ε₂.", "From 0.33 eV to 0.38 eV the crystal is hyperbolic: ε₁ is negative for one polarisation and positive for another, and in both larger in size than ε₂. The loss matters least at 0.35 eV, where ε is −35 + 29i along b and 22 + 19i at 3° from c. Its lower end is set by the positive ε₁, and just beyond it ε is 19 + 19i at 4° from c. Its upper end is set by the negative ε₁, and just beyond it ε is −26 + 27i along b."]}, "run_times": {"this_property": ["r²SCAN+rVV10 single point with independent-particle optics (10 atoms, 192 k-points, 83 empty bands): 23 min on 16 vCPUs (AMD EPYC)."]}}